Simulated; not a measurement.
{"formula": "Bi4As3", "space_group": "R-3m", "property": "relaxed structure and formation energy", "method": {"name": "r²SCAN+rVV10", "program": "dft", "known_error": "On layered crystals in our tests, it missed measured formation enthalpies by 0.08 eV per atom and volumes by 1.9% on average. Its competing phases and elements may have used any of our builds. Put on one zero, their energies agreed within 0.13 meV per atom in nine of ten, but about one magnetic run in fifty ended in another state."}, "notes": ["A learned potential took the relaxation's first steps, and DFT finished it. No distortion of lower symmetry was looked for, except any that an order of spins or orbitals brings, so the crystal may be unstable against one.", "The values with spin–orbit coupling rest on a further run, with no atom moved. All the others leave it out. In our tests on four compounds of Pb, formation energies lay 0.12 eV per atom below measured enthalpies on average without the coupling, and 0.03 below with it.", "The hull is built from a list of measured and predicted phases of these elements, in the same method. Most of those were relaxed by a learned potential and then loosely by DFT, which in a few left the potential's cell as it was.", "Without spin–orbit coupling, which lowers free atoms of Tl, Pb, Bi and Po, the cohesive energy is too high.", "The states at the Fermi level are averaged over about 0.1 eV.", "A label such as Bi1 counts that element's sites, in the structure's order.", "The formation energy is relative to rhombohedral Bi and grey As.", "Our list of phases has no other structure of this formula, so none was compared."], "values": {"formation_energy_eV_per_atom": 0.073, "energy_above_hull_meV_per_atom": 112, "cohesive_energy_eV_per_atom": 2.69, "band_gap_eV": 0.0, "states_at_fermi_level_per_eV_per_atom": 0.48, "unenhanced_sommerfeld_coefficient_mJ_per_K2_per_mol_of_atoms": 1.13, "density_g_per_cm3": 9.1, "volume_Å3_per_atom": 27.66, "magnetic_order": "none", "formation_energy_with_spin_orbit_eV_per_atom": 0.095, "band_gap_with_spin_orbit_eV": 0.0, "states_at_fermi_level_with_spin_orbit_per_eV_per_atom": 0.54, "dimensions_of_bonding": 2, "is_polar": false, "nearest_neighbours_Å": {"Bi–As": 2.88}, "neighbours": {"Bi1": "3 As at 2.88 Å [BiAs₃ trigonal pyramid]", "Bi2": "6 As (3 at 2.96 and 3 at 3.08 Å) [BiAs₆ octahedron, angles 82 to 96°]", "As1": "6 Bi at 2.96 Å", "As2": "6 Bi (3 at 2.88 and 3 at 3.08 Å)"}, "shortest_distances_of_other_pairs_Å": {"Bi–Bi": 3.55}, "lowest_mixture_of_other_formulas": [{"formula": "BiAs", "space_group": "R3m", "share_of_atoms": 0.857, "formation_energy_eV_per_atom": -0.046, "structure_is_by_analogy": true}, {"formula": "Bi", "share_of_atoms": 0.143}], "energy_above_that_mixture_meV_per_atom": 112}, "structure": {"cell": {"a": 4.047, "c": 40.966}, "sites": [["Bi", "6c", 0, 0, 0.1341], ["Bi", "6c", 0, 0, 0.2891], ["As", "3a", 0, 0, 0], ["As", "6c", 0, 0, 0.4264]], "relaxed_in": "r²SCAN+rVV10", "before_relaxation": {"source": "a calculated one from the Open Quantum Materials Database", "space_group": "R-3m", "cell": {"a": 4.205, "c": 38.651}, "sites": [["Bi", "6c", 0, 0, 0.1365], ["Bi", "6c", 0, 0, 0.2878], ["As", "3a", 0, 0, 0], ["As", "6c", 0, 0, 0.4258]]}}, "notes_on_the_results": {"notes": ["Through its 3 As, Bi1 shares edges with 3 Bi, and corners with 9 Bi (Bi–As–Bi 89 to 175°). Through its 6 As, Bi2 shares edges with 12 Bi, and corners with 6 Bi (Bi–As–Bi 175 to 180°).", "The strongest bonds, judged by their lengths, form layers, and the shortest contact between those is Bi–Bi at 3.55 Å.", "No moments survive from a start with parallel spins."]}, "run_times": {"relaxation_and_ground_state": ["The learned potential PET-MAD, first guess at the structure, which DFT may not use (7 atoms): 16 s on 4 vCPUs (AMD EPYC).", "r²SCAN+rVV10 single point, 4 runs (7 atoms): from 9 s (196 k-points, light settings) to 23 s (196 k-points, spin-polarised, light settings) on 4 vCPUs (Intel Xeon), summing to 57 s.", "r²SCAN+rVV10 relaxation, 2 runs (7 atoms): 6 s (196 k-points, 7 steps) and 8 s (432 k-points, 8 steps) on 16 vCPUs (AMD EPYC).", "r²SCAN+rVV10 single point with band energies (7 atoms, 256 k-points, bands at 111 k-points): 10 s on 16 vCPUs (AMD EPYC).", "r²SCAN+rVV10 single point with density of states (7 atoms, 98 k-points, 784-point k-mesh for the density of states): 17 s on 4 vCPUs (Intel Xeon).", "r²SCAN+rVV10+SOC single point with density of states (7 atoms, 98 k-points, 784-point k-mesh for the density of states): 13 s on 16 vCPUs (Intel Xeon).", "Together these used 16 vCPU-minutes."]}}